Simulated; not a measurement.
{"formula": "La3As2", "space_group": "P-3m1", "property": "relaxed structure and formation energy", "method": {"name": "r²SCAN+rVV10", "program": "dft", "known_error": "On layered crystals in our tests, it missed measured formation enthalpies by 0.08 eV per atom and volumes by 1.9% on average. Its competing phases and elements may have used any of our builds. Put on one zero, their energies agreed within 0.13 meV per atom in nine of ten, but about one magnetic run in fifty ended in another state."}, "notes": ["A learned potential took the relaxation's first steps, and DFT finished it. No distortion of lower symmetry was looked for, except any that an order of spins or orbitals brings, so the crystal may be unstable against one.", "The hull is built from a list of measured and predicted phases of these elements, in the same method. Most of those were relaxed by a learned potential and then loosely by DFT, which in a few left the potential's cell as it was.", "The states at the Fermi level are averaged over about 0.1 eV.", "A label such as La1 counts that element's sites, in the structure's order.", "The formation energy is relative to double hcp La and grey As.", "Our list of phases has no other structure of this formula, so none was compared.", "r²SCAN+rVV10 can give a metal moments that are too large, or that the real one lacks, and can choose the wrong order."], "values": {"formation_energy_eV_per_atom": -1.389, "energy_above_hull_meV_per_atom": 79, "cohesive_energy_eV_per_atom": 5.15, "band_gap_eV": 0.0, "states_at_fermi_level_per_eV_per_atom": 0.48, "unenhanced_sommerfeld_coefficient_mJ_per_K2_per_mol_of_atoms": 1.14, "density_g_per_cm3": 5.62, "volume_Å3_per_atom": 33.46, "magnetic_order": "ferromagnetic", "kind_of_order_is_decided_in_this_method": true, "net_moment_μB_per_formula_unit": 0.54, "dimensions_of_bonding": 2, "is_polar": false, "nearest_neighbours_Å": {"La–As": 2.98}, "neighbours": {"La1": "6 As at 3.08 Å [LaAs₆ octahedron]", "La2": "3 As at 2.98 Å [LaAs₃, with angles of 92°]", "As": "6 La (3 at 2.98 and 3 at 3.08 Å)"}, "lowest_mixture_of_other_formulas": [{"formula": "LaAs", "space_group": "Fm-3m", "share_of_atoms": 0.8, "formation_energy_eV_per_atom": -1.834, "structure_is_from": "the Materials Project"}, {"formula": "La", "share_of_atoms": 0.2}], "energy_above_that_mixture_meV_per_atom": 79}, "structure": {"cell": {"a": 4.29, "c": 10.496}, "sites": [["La", "1a", 0, 0, 0], ["La", "2d", "1/3", "2/3", 0.3324], ["As", "2d", "1/3", "2/3", 0.8262]], "relaxed_in": "r²SCAN+rVV10", "before_relaxation": {"source": "a calculated one from the Open Quantum Materials Database", "space_group": "P-3m1", "cell": {"a": 4.313, "c": 10.388}, "sites": [["La", "1a", 0, 0, 0], ["La", "2d", "1/3", "2/3", 0.3333], ["As", "2d", "1/3", "2/3", 0.8236]]}}, "notes_on_the_results": {"notes": ["Through its 6 As, La1 shares edges with 12 La, and corners with 6 La (La–As–La 178°). Through its 3 As, La2 shares edges with 3 La, and corners with 9 La (La–As–La 92 to 178°).", "The strongest bonds, judged by their lengths, form layers, and the shortest contact between those is La–La at 4.30 Å."]}, "run_times": {"relaxation_and_ground_state": ["The learned potential PET-MAD, first guess at the structure, which DFT may not use (5 atoms): 11 s on 4 vCPUs (AMD EPYC).", "r²SCAN+rVV10 single point, 9 runs (5 atoms): from 5 s (400 k-points, light settings) to 64 s (243 k-points, spin-polarised, light settings) on 4 vCPUs, summing to 2.7 min.", "r²SCAN+rVV10 single point, 5 runs (10 atoms, spin-polarised): from 9 s (200 k-points, light settings) to 47 s (288 k-points) on 16 vCPUs (Intel Xeon), summing to 2.0 min.", "r²SCAN+rVV10 relaxation (5 atoms, 243 k-points, 5 steps): 11 s on 4 vCPUs (AMD EPYC).", "r²SCAN+rVV10 relaxation, 4 runs (spin-polarised): from 22 s (5 atoms, 243 k-points, 4 steps) to 64 s (5 atoms, 576 k-points, 4 steps) on 16 vCPUs (Intel Xeon), summing to 2.6 min.", "r²SCAN+rVV10 single point with band energies (5 atoms, 576 k-points, bands at 139 k-points, spin-polarised): 45 s on 16 vCPUs (Intel Xeon).", "Together these used 97 vCPU-minutes."]}}